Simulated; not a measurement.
{"formula": "MnSnS2", "space_group": "R-3m", "property": "Mössbauer parameters", "of": {"nucleus": "119Sn"}, "method": {"name": "r²SCAN", "program": "dft", "known_error": "In our tests its isomer shifts missed 27 measured ones by 0.12 mm/s on average, and its splittings were typically a quarter off, and too large for tin(II)."}, "notes": ["The parameters are for atoms at rest. Velocities are for the γ ray of 23.87 keV. The splitting has the sign of eQVzz, for the excited level's tabulated quadrupole moment Q of −132 mb (Stone, IAEA, INDC(NDS)-0833, 2021).", "The hyperfine field rests on the calculated magnetic order, leaves out its orbital and dipolar parts, and isn't given as a value. At Sb in Pd₂MnSb it was 15% too large (Phys. Rev. C 13, OSTI 7362589).", "The isomer shift is against CaSnO₃ or SnO₂, from the density at the nucleus by a straight line that is fitted to the measured shifts of 27 sites. How well it ranks similar crystals hasn't been tested.", "Spin–orbit coupling is left out, which can move the gradients at and beside Sn. In our tests it moved some heavy elements' by next to nothing, and Bi's in Bi₂Se₃ by over half.", "The gradients are those of the magnetic state, whose order, uneven filling of the orbitals or slight distortion can give a site a gradient or an asymmetry that the structure's symmetry forbids.", "The remaining notes are on the crystal's structure and ground state.", "Without a U, r²SCAN can turn an insulating sulfide or selenide with moments into a metal, as r²SCAN did GaV₄S₈ in our tests, though most such metals had no gap in HSE06 either.", "r²SCAN can give a metal moments that are too large, or that the real one lacks, and can choose the wrong order."], "values": {"sites": {"Sn": {"isomer_shift_mm_per_s": 3.02, "quadrupole_splitting_mm_per_s": -0.84, "Vzz_1e21_V_per_m2": 10.1, "asymmetry": 0, "Vzz_axis": "along c (towards a neighbouring S)", "contact_hyperfine_field_T": null}}}, "structure": {"cell": {"a": 3.46, "c": 24.651}, "sites": [["Mn", "3a", 0, 0, 0], ["Sn", "3b", 0, 0, 0.5], ["S", "6c", 0, 0, 0.3877]], "relaxed_in": "r²SCAN", "starting_structure": "a calculated one from the Alexandria database"}, "ground_state": {"method": "r²SCAN", "program": "dft", "energy_above_hull_meV_per_atom": 195, "magnetic_order": "ferromagnetic"}, "notes_on_the_results": {"notes": ["At Sn the calculation gives a contact hyperfine field of −27.0 T, counted as positive along the crystal's net spin moment.", "By Löwdin's projections, Sn's valence shell holds 1.72 s and 2.06 p electrons, of which the p orbital along the axis of Vzz holds 0.56 electrons, and the two across it 0.75 each on average. These counts move charge from anions to cations, so they compare only between sites with like neighbours, and to about 0.03 electron. In our tests an imbalance of under 0.2 electron followed the gradient poorly. In a few test crystals an s electron was worth about +3.6 mm/s of shift, and a p electron −0.4."]}, "run_times": {"this_property": ["r²SCAN single point with electric field gradients, 2 runs (4 atoms, spin-polarised): 35 s (5,488 k-points) and 82 s (16,000 k-points) on 16 vCPUs (AMD EPYC).", "r²SCAN single point (4 atoms, 3,136 k-points, spin-polarised): 25 s on 16 vCPUs (AMD EPYC).", "Together these used 38 vCPU-minutes."]}}